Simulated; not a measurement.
{"formula": "Zr2Mo", "space_group": "C2/m", "property": "relaxed structure and formation energy", "method": {"name": "r²SCAN", "program": "dft", "known_error": "On alloys and other crystals with few anions or none in our tests, it missed measured formation enthalpies by 0.05 eV per atom and volumes by 1.5% on average. Its competing phases and elements may have used any of our builds. Put on one zero, their energies agreed within 0.13 meV per atom in nine of ten, but about one magnetic run in fifty ended in another state."}, "notes": ["The hull is built from a list of measured and predicted phases of these elements, in the same method. Most of those were relaxed by a learned potential and then loosely by DFT, which in a few left the potential's cell as it was.", "In our tests the cohesive energies of 22 transition metals missed by 0.4 eV per atom on average, and a compound carries its elements' errors in proportion.", "The states at the Fermi level are averaged over about 0.1 eV.", "The formation energy is relative to ω-Zr (lower in r²SCAN than its usual form) and bcc Mo.", "Our list of phases has no other structure of this formula, so none was compared."], "caution": "Some of these results are doubtful; see the notes after them.", "values": {"formation_energy_eV_per_atom": 0.036, "energy_above_hull_meV_per_atom": 101, "cohesive_energy_eV_per_atom": 5.63, "band_gap_eV": 0.0, "states_at_fermi_level_per_eV_per_atom": 1.08, "unenhanced_sommerfeld_coefficient_mJ_per_K2_per_mol_of_atoms": 2.55, "density_g_per_cm3": 7.53, "volume_Å3_per_atom": 20.46, "magnetic_order": "ferromagnetic", "kind_of_order_is_decided_in_this_method": true, "net_moment_μB_per_formula_unit": 0.8, "dimensions_of_bonding": 3, "is_polar": false, "nearest_neighbours_Å": {"Zr–Mo": 2.78}, "neighbours": {"Zr": "4 Mo (1 at 2.78, 2 at 2.87 and 1 at 2.94 Å) and 9 Zr at 3.13 to 3.39 Å", "Mo": "8 Zr (2 at 2.78, 4 at 2.87 and 2 at 2.94 Å) [cube]"}, "shortest_distances_of_other_pairs_Å": {"Mo–Mo": 3.39}, "lowest_mixture_of_other_formulas": [{"formula": "ZrMo2", "space_group": "Fd-3m", "share_of_atoms": 0.5, "formation_energy_eV_per_atom": -0.13, "structure_is_from": "the Materials Project"}, {"formula": "Zr", "share_of_atoms": 0.5}], "energy_above_that_mixture_meV_per_atom": 101}, "structure": {"cell": {"a": 4.792, "b": 4.804, "c": 5.762, "beta": 112.27}, "sites": [["Zr", "4i", 0.3457, 0, 0.7066], ["Mo", "2a", 0, 0, 0]], "relaxed_in": "r²SCAN", "before_relaxation": {"source": "a calculated one from the Alexandria database", "space_group": "C2/m", "cell": {"a": 4.801, "b": 4.825, "c": 5.657, "beta": 111.62}, "sites": [["Zr", "4i", 0.339, 0, 0.6994], ["Mo", "2a", 0, 0, 0]]}}, "notes_on_the_results": {"notes": ["DFT reaches this structure both by itself and after a learned potential has taken the relaxation's first steps. No distortion of lower symmetry was looked for, except any that an order of spins or orbitals brings, so the crystal may be unstable against one.", "DFT often gives a metal weak moments that the real one lacks, so this one's may not be real."]}, "run_times": {"relaxation_and_ground_state": ["The learned potential PET-MAD, first guess at the structure, which DFT may not use (3 atoms): 11 s on 4 vCPUs (AMD EPYC).", "r²SCAN single point, 11 runs: from 4 s (3 atoms, 144 k-points, spin-polarised) to 58 s (6 atoms, 288 k-points, spin-polarised, light settings) on 4 vCPUs, summing to 2.7 min.", "r²SCAN single point, 5 runs (spin-polarised, light settings): from 13 s to 29 s (both of those: 6 atoms, 288 k-points) on 16 vCPUs, summing to 2.0 min.", "r²SCAN relaxation, 5 runs (spin-polarised): from 8 s (3 atoms, 600 k-points, 8 steps) to 3.1 min (6 atoms, 1,800 k-points, 7 steps) on 16 vCPUs, summing to 5.0 min.", "r²SCAN relaxation (3 atoms, 240 k-points, 4 steps): 4 s on 4 vCPUs (AMD EPYC).", "r²SCAN single point with band energies (3 atoms, 3,600 k-points, bands at 1,025 k-points, spin-polarised): 26 s on 16 vCPUs (AMD EPYC).", "Together these used 2.2 vCPU-hours."]}}